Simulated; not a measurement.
{"formula": "MgTiNi2Bi2", "space_group": "I-42d", "property": "effective masses", "method": {"name": "r²SCAN without spin–orbit coupling or phonons, as the bare bands' conductivity masses, averaged over each edge's carriers at 300 K", "program": "The DFT code and BoltzTraP2 26.3.1", "known_error": "We have no test on the edges of a gap that may lie between d levels, whose masses depend strongly on the functional."}, "notes": ["A carrier's mass is the harmonic mean over directions.", "The distance to the next band is the least at one k-point, among the states within 0.1 eV of the edge.", "Spin–orbit coupling on its heavy atoms can change the masses markedly.", "Coordinates of k are in the reciprocal axes of the conventional cell.", "The remaining notes are on the crystal's structure and ground state.", "Without spin–orbit coupling, the gap in r²SCAN of a compound of Pb, Bi or Po can be far wider than the real one, as it is in PbTe and Bi₂Te₃."], "values": {"electron_mass_mₑ": 1.1, "electron_masses_by_direction_mₑ": {"in the ab plane": 0.84, "along c": 4.0}, "electron_density_of_states_mass_mₑ": 3.2, "effective_density_of_conduction_states_at_300_K_per_cm3": 1.4e+20, "conduction_bottom_at": "near k = (0, 0, 0.67)", "distance_to_the_next_conduction_band_eV": 0.0, "hole_mass_mₑ": 0.77, "hole_masses_by_direction_mₑ": {"in the ab plane": 0.85, "along c": 0.66}, "hole_density_of_states_mass_mₑ": 0.83, "effective_density_of_valence_states_at_300_K_per_cm3": 1.9e+19, "valence_top_at": "Γ", "distance_to_the_next_valence_band_eV": 0.04}, "structure": {"cell": {"a": 6.1, "c": 12.234}, "sites": [["Mg", "4a", 0, 0, 0], ["Ti", "4b", 0, 0, 0.5], ["Ni", "8d", 0.272, 0.25, 0.125], ["Bi", "8c", 0, 0, 0.2455]], "relaxed_in": "r²SCAN", "starting_structure": "a calculated one from the Open Quantum Materials Database"}, "ground_state": {"method": "r²SCAN", "program": "dft", "energy_above_hull_meV_per_atom": 0, "magnetic_order": "none"}, "run_times": {"this_property": ["r²SCAN single point with band energies, 2 runs (12 atoms, 5×5×5 k-mesh): 18 s (bands at 1 k-point) and 25 s (bands at 30 k-points) on 4 vCPUs (AMD EPYC).", "r²SCAN single point with band energies, 5 runs (12 atoms, 5×5×5 k-mesh): from 19 s (bands at 170 k-points) to 32 s (bands at 320 k-points) on 16 vCPUs (AMD EPYC), summing to 2.1 min.", "BoltzTraP2, band interpolation and Boltzmann transport (12 atoms, 7 bands, 637 irreducible k-points): 14 s on 4 vCPUs (AMD EPYC).", "Together these used 37 vCPU-minutes."]}}